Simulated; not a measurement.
{"formula": "La3Pt4", "space_group": "R-3", "property": "surface energy and work function", "of": {"face": "(1 1 -2 0)", "terminations": ["La, with 2 Pt at 0.87 Å beneath it as cut", "Pt, with La at 0.60 Å beneath it as cut"]}, "method": {"name": "r²SCAN on a slab", "program": "dft", "known_error": "In our r²SCAN tests, work functions were 0.2 eV too low on average and up to 0.7 (37 faces of 16 crystals), and five elements' mean surface energies within 21% of measurement; compounds' are untested."}, "notes": ["The surface stress is rough: in our test on one face of a metal, it went from 0.8 to 1.9 N/m with the mesh and the thickness.", "The slab's two sides differ, so its energy and stress are their means, and any pair of numbers is in the order of the terminations.", "The slab is bare and stoichiometric. A learned potential (PET-OMat) chose its cut and starting positions, from which r²SCAN relaxed it, with its middle held. A reconstruction may have been missed, and no other thickness was tried.", "The values leave out spin–orbit coupling."], "values": {"mean_surface_energy_J_per_m2": 1.0, "work_function_eV": [2.57, 3.13], "mean_tensile_surface_stress_averaged_over_directions_N_per_m": 0.5, "outer_atoms_move_out_from_slab_middle_A": [{"La": -0.33}, {"Pt": -0.46}]}, "structure": {"cell": {"a": 13.935, "c": 5.828}, "sites": [["La", "18f", 0.0419, 0.2085, 0.2413], ["Pt", "3a", 0, 0, 0], ["Pt", "3b", 0, 0, 0.5], ["Pt", "18f", 0.0545, 0.4452, 0.3876]], "relaxed_in": "r²SCAN", "starting_structure": "a calculated one from the Materials Project", "slab": {"atoms": 28, "thickness_A": 13.9, "surface_cell": {"a": 5.83, "b": 8.28, "gamma": 76.4}}}, "ground_state": {"method": "r²SCAN", "program": "dft", "energy_above_hull_meV_per_atom": 0, "magnetic_order": "none"}, "notes_on_the_results": {"notes": ["The cut breaks 25.6 La–Pt (2.95 to 3.42 Å), 6.4 La–La (3.64 to 3.87 Å) and 6.4 Pt–Pt (2.95 to 3.04 Å) bonds per nm², for the two new faces together.", "Another cut of this face gives 0.95 J/m²."]}, "run_times": {"this_property": ["The learned potential PET-OMat, first guess at the structure, which DFT may not use (14 atoms): 7 s on 4 vCPUs (AMD EPYC).", "The learned potential PET-OMat, screening and relaxations of candidate slabs, 3 runs (at most 112 atoms): from 70 s (1 face) to 4.6 min (13 faces) on 16 vCPUs (AMD EPYC), summing to 7.0 min.", "r²SCAN relaxation in a fixed cell, 6 runs (cell with vacuum): from 62 s (28 atoms, 35 k-points, 6 steps) to 3.5 min (56 atoms, 15 k-points, 5 steps) on 16 vCPUs (AMD EPYC), summing to 11 min.", "r²SCAN single point, 10 runs: from 60 s (28 atoms, 70 k-points, cell with vacuum) to 2.5 min (56 atoms, 28 k-points, cell with vacuum) on 16 vCPUs (AMD EPYC), summing to 16 min.", "Together these used 9.0 vCPU-hours.", "These runs were for 6 cuts of its faces together."]}}